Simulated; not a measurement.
{"series": "Adatoms on Cu(111) with Bi in a quarter of its top layer", "what_changes": "the adatom", "about": "These values are gathered from the members' own records, and the series may have further members that aren't given here. A pair of members is compared in the methods that have both. The methods disagree on it if two put it in opposite orders, each by more than any stated margin, and it's otherwise too close to tell if one is within that margin. Signs are counted likewise. A percentage is null where the mean size is within the margin. Agreement between methods doesn't show that they're right.", "quantities": [{"quantity": "barrier for hopping, in the easiest direction, in eV", "methods_and_checks": ["Plane-wave PAW in the DFT code. Sites and paths were searched on a learned potential that was corrected to each member's first method, and were converged in every semilocal one, while any hybrid's values are single points. A barrier for hopping is the highest saddle on the lowest route that was found from the adatom's lowest site to a copy of it, less that site's energy. On flat faces, mostly of metals, r²SCAN+rVV10's barriers have a median error of 26% against 87 measurements, which misses our mark of 20%. No strained, capped, alloyed or partly covered metal was among them."], "members": [{"member": "Co", "r²SCAN+rVV10": 0.486, "PBEsol": 0.516, "RPBE": 0.456}, {"member": "Cu", "r²SCAN+rVV10": 0.406, "PBEsol": 0.44, "RPBE": 0.349}, {"member": "Mo", "note": "Its own record lists a doubt, and the adatom is only metastable on the surface. A rearranged structure has an adsorption energy of -4.28 eV in r²SCAN+rVV10.", "r²SCAN+rVV10": 0.438, "PBEsol": 0.624, "RPBE": 0.467}, {"member": "Ru", "note": "Its own record lists a doubt, and the adatom is only metastable on the surface. A rearranged structure has an adsorption energy of -5.54 eV in r²SCAN+rVV10.", "r²SCAN+rVV10": 0.628, "PBEsol": 0.641, "RPBE": 0.564}, {"member": "W", "note": "Its own record lists a doubt, and the adatom is only metastable on the surface. A rearranged structure has an adsorption energy of -5.33 eV in r²SCAN+rVV10.", "r²SCAN+rVV10": 0.634, "PBEsol": 0.743, "RPBE": 0.665}], "agreement": {"margin": 0.02, "all methods": {"on_each_member's_sign": {"agree": 5, "disagree": 0}, "on_each_pair's_order": {"agree": 7, "disagree": 1, "too_close_to_tell": 2}}, "PBEsol against r²SCAN+rVV10": {"on_each_member's_sign": {"agree": 5, "disagree": 0}, "on_each_pair's_order": {"agree": 7, "disagree": 1, "too_close_to_tell": 2}, "mean_difference": 0.0744, "mean_absolute_difference_as_percent_of_the_mean_size": 14.4, "mean_absolute_difference_in_changes_between_members_as_percent_of_their_mean_size": 65.8}, "RPBE against r²SCAN+rVV10": {"on_each_member's_sign": {"agree": 5, "disagree": 0}, "on_each_pair's_order": {"agree": 8, "disagree": 0, "too_close_to_tell": 2}, "mean_difference": -0.0182, "mean_absolute_difference_as_percent_of_the_mean_size": 8.1, "mean_absolute_difference_in_changes_between_members_as_percent_of_their_mean_size": 42.7}}}, {"quantity": "barrier for exchange with a surface atom, in eV", "methods_and_checks": ["Plane-wave PAW in the DFT code. Sites and paths were searched on a learned potential that was corrected to each member's first method, and were converged in every semilocal one, while any hybrid's values are single points. In an exchange the adatom takes a surface atom's place, and that atom becomes the adatom. On flat faces, mostly of metals, r²SCAN+rVV10's barriers have a median error of 26% against 87 measurements, which misses our mark of 20%. No strained, capped, alloyed or partly covered metal was among them."], "members": [{"member": "Co", "r²SCAN+rVV10": 0.776, "PBEsol": 0.792, "RPBE": 0.616}, {"member": "Cu", "r²SCAN+rVV10": 0.705, "PBEsol": 0.769, "RPBE": 0.605}, {"member": "Mo", "note": "Its own record lists a doubt, and the adatom is only metastable on the surface. A rearranged structure has an adsorption energy of -4.28 eV in r²SCAN+rVV10.", "r²SCAN+rVV10": 0.839, "PBEsol": 0.913, "RPBE": 0.689}, {"member": "Ru", "note": "Its own record lists a doubt, and the adatom is only metastable on the surface. A rearranged structure has an adsorption energy of -5.54 eV in r²SCAN+rVV10.", "r²SCAN+rVV10": 0.923, "PBEsol": 1.018, "RPBE": 0.795}, {"member": "W", "note": "Its own record lists a doubt, and the adatom is only metastable on the surface. A rearranged structure has an adsorption energy of -5.33 eV in r²SCAN+rVV10.", "r²SCAN+rVV10": 0.726, "PBEsol": 0.823}], "agreement": {"margin": 0.02, "all methods": {"on_each_member's_sign": {"agree": 5, "disagree": 0}, "on_each_pair's_order": {"agree": 8, "disagree": 1, "too_close_to_tell": 1}}, "PBEsol against r²SCAN+rVV10": {"on_each_member's_sign": {"agree": 5, "disagree": 0}, "on_each_pair's_order": {"agree": 9, "disagree": 1}, "mean_difference": 0.0692, "mean_absolute_difference_as_percent_of_the_mean_size": 8.7, "mean_absolute_difference_in_changes_between_members_as_percent_of_their_mean_size": 35.2}, "RPBE against r²SCAN+rVV10": {"on_each_member's_sign": {"agree": 4, "disagree": 0}, "on_each_pair's_order": {"agree": 5, "disagree": 0, "too_close_to_tell": 1}, "mean_difference": -0.135, "mean_absolute_difference_as_percent_of_the_mean_size": 16.6, "mean_absolute_difference_in_changes_between_members_as_percent_of_their_mean_size": 28.2}}}, {"quantity": "adsorption energy, in eV", "methods_and_checks": ["Plane-wave PAW in the DFT code. Sites and paths were searched on a learned potential that was corrected to each member's first method, and were converged in every semilocal one, while any hybrid's values are single points. An adsorption energy is from the clean slab and the free atom, and is negative where the atom binds. Against 26 measured adsorption energies of metal atoms, nearly all on metals, r²SCAN+rVV10's median error is 26% (0.53 eV; always guessing the measured median gives 15%), and it binds too strongly in 21. That misses our mark of 10%."], "members": [{"member": "Co", "r²SCAN+rVV10": -3.08, "PBEsol": -3.466, "RPBE": -2.395}, {"member": "Cu", "r²SCAN+rVV10": -2.964, "PBEsol": -2.942, "RPBE": -2.105}, {"member": "Mo", "note": "Its own record lists a doubt, and the adatom is only metastable on the surface. A rearranged structure has an adsorption energy of -4.28 eV in r²SCAN+rVV10.", "r²SCAN+rVV10": -2.54, "PBEsol": -3.292, "RPBE": -2.198}, {"member": "Ru", "note": "Its own record lists a doubt, and the adatom is only metastable on the surface. A rearranged structure has an adsorption energy of -5.54 eV in r²SCAN+rVV10.", "r²SCAN+rVV10": -3.809, "PBEsol": -4.624, "RPBE": -3.259}, {"member": "W", "note": "Its own record lists a doubt, and the adatom is only metastable on the surface. A rearranged structure has an adsorption energy of -5.33 eV in r²SCAN+rVV10.", "r²SCAN+rVV10": -3.628, "PBEsol": -4.415, "RPBE": -3.276}], "agreement": {"margin": 0.02, "all methods": {"on_each_member's_sign": {"agree": 5, "disagree": 0}, "on_each_pair's_order": {"agree": 8, "disagree": 1, "too_close_to_tell": 1}}, "PBEsol against r²SCAN+rVV10": {"on_each_member's_sign": {"agree": 5, "disagree": 0}, "on_each_pair's_order": {"agree": 9, "disagree": 1}, "mean_difference": -0.544, "mean_absolute_difference_as_percent_of_the_mean_size": 17.2, "mean_absolute_difference_in_changes_between_members_as_percent_of_their_mean_size": 64.8}, "RPBE against r²SCAN+rVV10": {"on_each_member's_sign": {"agree": 5, "disagree": 0}, "on_each_pair's_order": {"agree": 8, "disagree": 1, "too_close_to_tell": 1}, "mean_difference": 0.558, "mean_absolute_difference_as_percent_of_the_mean_size": 17.4, "mean_absolute_difference_in_changes_between_members_as_percent_of_their_mean_size": 42.7}}}]}